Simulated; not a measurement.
{"formula": "SrGaAsO", "space_group": "P6_3mc", "property": "dielectric response", "method": {"name": "r²SCAN perturbation theory, at 0 K", "program": "dft", "known_error": "In our tests against measurements, in r²SCAN, electronic permittivities of main-group and closed-shell compounds were typically 4% too high (65 crystals), and static ones under 20 were 4% off (85, mostly measured at room temperature)."}, "notes": ["The indices and the reflectance, at normal incidence, hold well below the gap and above the vibrations, and the polarisability is by Clausius and Mossotti's relation. A single permittivity is a mean over directions, and the single index and the reflectance follow from the mean electronic permittivity. The principal indices are listed lowest first, and the birefringence is their spread.", "Tensors have x along a and y in the plane of a and b, and a Born tensor is that of the atom at its site's listed position, with a row for each direction of the field.", "The listed frequencies are harmonic, at Γ and transverse, with each degenerate set given once. Stability away from Γ wasn't calculated.", "The static permittivity is for a cell that keeps its shape, so it leaves out any part from a piezoelectric strain.", "The remaining notes are on the crystal's structure and ground state.", "The gap in r²SCAN is typically 20 to 30% too narrow, by our tests."], "caution": "Some of these results are doubtful; see the notes after them.", "values": {"static_permittivity": 12.3, "electronic_permittivity": 7.01, "ionic_permittivity": 5.31, "refractive_index": 2.65, "principal_refractive_indices": [2.183, 2.853, 2.853], "birefringence": 0.67, "reflectance_below_the_gap": 0.204, "electronic_polarisability_Å3_per_formula_unit": 13.2, "static_permittivity_tensor": [[13.3, 0, 0], [0, 13.3, 0], [0, 0, 10.3]], "electronic_permittivity_tensor": [[8.14, 0, 0], [0, 8.14, 0], [0, 0, 4.76]], "born_charges_e": [{"site": "Sr", "mean": 2.55, "tensor": [[2.4, 0, 0], [0, 2.4, 0], [0, 0, 2.85]]}, {"site": "Ga", "mean": 2.47, "tensor": [[2.82, 0, 0], [0, 2.82, 0], [0, 0, 1.76]]}, {"site": "As", "mean": -2.41, "tensor": [[-2.93, 0, 0], [0, -2.93, 0], [0, 0, -1.39]]}, {"site": "O", "mean": -2.6, "tensor": [[-2.29, 0, 0], [0, -2.29, 0], [0, 0, -3.23]]}], "infrared_active_frequencies_cm-1": [100, 139, 223, 231, 324, 572], "permittivity_that_each_adds": [0.38, 1.43, 0.0, 1.58, 1.5, 0.41], "other_optical_frequencies_cm-1": [56, 84, 99, 141, 228, 230, 329, 645], "highest_polar_longitudinal_frequency_cm-1": 644}, "structure": {"cell": {"a": 4.024, "c": 11.828}, "sites": [["Sr", "2b", "1/3", "2/3", 0], ["Ga", "2a", 0, 0, 0.2206], ["As", "2b", "1/3", "2/3", 0.2951], ["O", "2a", 0, 0, 0.0636]], "relaxed_in": "r²SCAN", "starting_structure": "a calculated one from the Alexandria database"}, "ground_state": {"method": "r²SCAN", "program": "dft", "energy_above_hull_meV_per_atom": 0, "magnetic_order": "none"}, "notes_on_the_results": {"notes": ["The k-mesh may be coarse for the vibrations. It wasn't refined further, since a small error in their forces would change the static permittivity by under 4%.", "Of the 5.31 that the ions add to the mean permittivity, 1.58 comes from the vibration at 231 cm⁻¹ (kinetic energy 53% Ga and 47% As), 1.50 from that at 324 cm⁻¹ (90% O) and 1.43 from that at 139 cm⁻¹ (61% Sr and 33% As). The lowest vibration that adds 0.1 or more is at 100 cm⁻¹ (55% Sr, 23% As and 19% Ga), and adds 0.38. The polar vibrations' mean frequency, weighted by what each adds and taken over inverse squares, is 183 cm⁻¹.", "The lowest optical vibration's kinetic energy is 34% Ga, 31% As and 30% Sr, and the highest one's 86% O and 13% Ga."]}, "run_times": {"this_property": ["r²SCAN DFPT Γ-point phonons, permittivity and Born charges with their ground state (8 atoms, 147 k-points, 845-point k-mesh for the density and further k-points of its own for the field's response): 85 s on 16 vCPUs (AMD EPYC)."]}}